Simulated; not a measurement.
{"formula": "Na2CeF6", "space_group": "P321", "property": "electric field gradients and quadrupole couplings", "method": {"name": "r²SCAN", "program": "dft", "known_error": "In our tests on 74 crystals, 83 quadrupole couplings of various elements lay typically 10% from the measured ones, and within 25% four times in five, though small ones can be far off."}, "notes": ["The gradients are for atoms at rest. Vzz is the tensor's principal value of largest size. A coupling is the size of eQVzz/h, for the isotope's tabulated quadrupole moment Q (Stone, IAEA, INDC(NDS)-0833, 2021). A site's number counts its element's sites in the structure's order.", "Spin–orbit coupling is left out, which can move the gradients at and beside Ce. In our tests it moved some heavy elements' by next to nothing, and Bi's in Bi₂Se₃ by over half.", "The remaining notes are on the crystal's structure and ground state.", "The gap of a halide in r²SCAN is typically 25 to 35% too narrow, by our tests."], "structure": {"cell": {"a": 5.916, "c": 3.707}, "sites": [["Na", "2d", "1/3", "2/3", 0.4408], ["Ce", "1a", 0, 0, 0], ["F", "3e", 0.6281, 0, 0], ["F", "3f", 0.2521, 0, 0.5]], "relaxed_in": "r²SCAN", "starting_structure": "a calculated one from the Materials Project"}, "values": {"sites": {"Na": {"Vzz_1e21_V_per_m2": 0.99, "asymmetry": 0.0, "Vzz_axis": "along c", "isotope": "23Na", "quadrupole_coupling_size_MHz": 2.48, "highest_NQR_line_MHz": 1.24}, "Ce": {"Vzz_1e21_V_per_m2": 2.99, "asymmetry": 0.0}, "F1": {"Vzz_1e21_V_per_m2": 3.28, "asymmetry": 0.53}, "F2": {"Vzz_1e21_V_per_m2": -4.67, "asymmetry": 0.25}}}, "ground_state": {"method": "r²SCAN", "program": "dft", "energy_above_hull_meV_per_atom": 0, "magnetic_order": "none"}, "run_times": {"this_property": ["r²SCAN single point with electric field gradients (9 atoms, 480 k-points): 39 s on 4 vCPUs (Intel Xeon)."]}}